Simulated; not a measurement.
{"formula": "Y2ScPt7P3", "space_group": "I-4m2", "property": "relaxed structure and formation energy", "method": {"name": "r²SCAN", "program": "our DFT code", "known_error": "On compounds other than oxides and halides in our tests, it missed measured formation enthalpies by 0.06 eV per atom and volumes by 1.6% on average. Its competing phases and elements may have used any of our builds. Put on one zero, their energies agreed within 0.13 meV per atom in nine of ten, but about one magnetic run in fifty ended in another state."}, "notes": ["A learned potential took the relaxation's first steps, and DFT finished it. No distortion of lower symmetry was looked for, except any that an order of spins or orbitals brings, so the crystal may be unstable against one.", "The values with spin–orbit coupling rest on a further run, with no atom moved. All the others leave it out. In our tests on six compounds, our DFT code and VASP differed by 0.01 eV per atom on average in the coupling's effect on the formation energy.", "The hull is built from a list of measured and predicted phases of these elements, in the same method. Most of those were relaxed by a learned potential and then loosely by DFT, which in a few left the potential's cell as it was.", "In our tests the cohesive energies of 22 transition metals missed by 0.4 eV per atom on average, and a compound carries its elements' errors in proportion.", "The states at the Fermi level are averaged over about 0.1 eV.", "A label such as Pt1 counts that element's sites, in the structure's order.", "Our list of phases has no other structure of this formula, so none was compared."], "values": {"formation_energy_eV_per_atom": -1.234, "energy_above_hull_meV_per_atom": 0, "cohesive_energy_eV_per_atom": 6.02, "band_gap_eV": 0.0, "states_at_fermi_level_per_eV_per_atom": 0.35, "unenhanced_sommerfeld_coefficient_mJ_per_K2_per_mol_of_atoms": 0.83, "density_g_per_cm3": 12.6, "volume_Å3_per_atom": 17.04, "magnetic_order": "none", "formation_energy_with_spin_orbit_eV_per_atom": -1.206, "band_gap_with_spin_orbit_eV": 0.0, "states_at_fermi_level_with_spin_orbit_per_eV_per_atom": 0.36, "dimensions_of_bonding": 3, "is_polar": false, "nearest_neighbours_Å": {"Pt–P": 2.31, "Pt–Pt": 2.85, "Sc–Pt": 2.85, "Y–P": 3.01}, "neighbours": {"Y": "6 P (2 at 3.01 and 4 at 3.11 Å) and 9 Pt at 3.09 to 3.33 Å [YP₆ trigonal prism]", "Sc": "12 Pt (4 at 2.85 and 8 at 2.87 Å) [cuboctahedron]", "Pt1": "8 Pt (4 at 2.85 and 4 at 2.87 Å) and 4 Sc at 2.87 Å", "Pt2": "3 P (2 at 2.31 and 1 at 2.32 Å) and 5 Y (4 at 3.09 and 1 at 3.33 Å) [PtP₃ trigonal plane]", "Pt3 and Pt4": "2 P at 2.39 to 2.40 Å (115 to 116° apart), 2 Sc at 2.85 to 2.87 Å, 6 Pt at 2.85 to 2.87 Å and 2 Y at 3.19 to 3.21 Å", "P1": "4 Pt at 2.31 Å and 4 Y at 3.01 Å", "P2": "5 Pt (1 at 2.32, 2 at 2.39 and 2 at 2.40 Å) and 4 Y at 3.11 Å"}, "lowest_mixture_of_other_formulas": [{"formula": "ScPt3", "space_group": "Pm-3m", "share_of_atoms": 0.308, "formation_energy_eV_per_atom": -1.119, "structure_is_from": "the Materials Project"}, {"formula": "YPt3P", "space_group": "P4mm", "share_of_atoms": 0.288, "formation_energy_eV_per_atom": -1.109, "structure_is_by_analogy": true}, {"formula": "YPtP", "space_group": "P-6m2", "share_of_atoms": 0.288, "formation_energy_eV_per_atom": -1.518, "structure_is_from": "the Materials Project"}, {"formula": "PtP2", "space_group": "Pa-3", "share_of_atoms": 0.115, "formation_energy_eV_per_atom": -0.794, "structure_is_from": "the Materials Project"}], "energy_above_that_mixture_meV_per_atom": -40}, "structure": {"cell": {"a": 4.063, "c": 26.842}, "sites": [["Y", "4e", 0, 0, 0.167], ["Sc", "2a", 0, 0, 0], ["Pt", "2b", 0, 0, 0.5], ["Pt", "4e", 0, 0, 0.291], ["Pt", "4f", 0, 0.5, 0.0747], ["Pt", "4f", 0, 0.5, 0.5753], ["P", "2c", 0, 0.5, 0.25], ["P", "4e", 0, 0, 0.3775]], "relaxed_in": "r²SCAN", "before_relaxation": {"source": "a calculated one, made by putting other elements into a structure from the Materials Project or the Crystallography Open Database and relaxing it with the learned potential PET-OMat", "space_group": "I-4m2", "cell": {"a": 4.088, "c": 26.912}, "sites": [["Y", "4e", 0, 0, 0.1666], ["Sc", "2a", 0, 0, 0], ["Pt", "2b", 0, 0, 0.5], ["Pt", "4e", 0, 0, 0.2906], ["Pt", "4f", 0, 0.5, 0.0752], ["Pt", "4f", 0, 0.5, 0.5756], ["P", "2c", 0, 0.5, 0.25], ["P", "4e", 0, 0, 0.3769]]}}, "notes_on_the_results": {"notes": ["Through its 6 P, Y shares faces with 2 Y, edges with 2 Y and 9 Pt, and corners with 8 Y (Y–P–Y 123 to 135°) and 10 Pt. Through its 3 P, Pt2 shares edges with 5 Y, and corners with 2 Y and 10 Pt (Pt–P–Pt 103 to 123°). Through their 2 P, Pt3 and Pt4 each share edges with 2 Y, and corners with 4 Y and 8 Pt (Pt–P–Pt 74 to 122°). That count leaves out Sc.", "The formation energy is relative to hcp Y (ferromagnetic in r²SCAN, unlike the real metal; the moments lower that metal by about 40 meV per Y atom), hcp Sc (ferromagnetic in r²SCAN, unlike the real metal; the moments lower that metal by about 40 meV per Sc atom), fcc Pt and black P (measured enthalpies usually start from red P or else from white P, which lies higher).", "The relaxed crystal is itself among the listed phases, one built by analogy with a form of Ca₂ScPt₇P₃.", "No lower state came from starting with parallel spins."]}, "run_times": {"relaxation_and_ground_state": ["The learned potential PET-MAD, first guess at the structure, which DFT may not use (13 atoms): 12 s on 4 vCPUs (AMD EPYC).", "Our DFT code, r²SCAN single point, 5 runs (13 atoms): from 14 s (144 k-points, light settings) to 30 s (400 k-points) on 4 vCPUs (AMD EPYC), summing to 1.9 min.", "Our DFT code, r²SCAN relaxation (13 atoms, 243 k-points, 5 steps): 13 s on 16 vCPUs (AMD EPYC).", "Our DFT code, r²SCAN single point with band energies (13 atoms, 200 k-points, bands at 106 k-points): 18 s on 16 vCPUs (AMD EPYC).", "Our DFT code, r²SCAN single point with density of states (13 atoms, 147 k-points, 1,176-point k-mesh for the density of states): 14 s on 16 vCPUs (AMD EPYC).", "Our DFT code, r²SCAN+SOC single point with density of states (13 atoms, 147 k-points, 1,176-point k-mesh for the density of states): 45 s on 16 vCPUs (AMD EPYC).", "Together these used 32 vCPU-minutes."]}}